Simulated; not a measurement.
{"formula": "HgSO4", "space_group": "Pmn2_1", "property": "relaxed structure and ground state", "method": {"name": "r²SCAN", "program": "dft", "spin_orbit_shift_from": {"band gap": "r²SCAN+SOC", "formation energy": "r²SCAN+SOC"}, "in_general": "The crystal is relaxed with density functional theory in a plane-wave PAW code, using r²SCAN, a meta-GGA functional, with spin. DFT starts from a learned potential's guess (PET-MAD or PET-OMat) where that lies near the starting structure, and from the starting structure too where the guess goes far. A few collinear magnetic orders are tried wherever a moment survives, and the relaxation keeps the starting symmetry unless such an order lowers it. All this is at 0 K, for perfectly ordered crystals, without zero-point energy, spin–orbit coupling, a Hubbard U or long-range dispersion forces."}, "structure": {"cell": {"a": 6.627, "b": 4.797, "c": 4.849}, "sites": [["Hg", "2a", 0, 0.1758, 0], ["S", "2a", 0, 0.6768, 0.4889], ["O", "2a", 0, 0.3734, 0.4345], ["O", "2a", 0, 0.7145, 0.7909], ["O", "4b", 0.1775, 0.8139, 0.3566]], "relaxed_in": "r²SCAN", "starting_structure": "a measured one from the Crystallography Open Database", "before_relaxation": {"space_group": "Pmn2_1", "cell": {"a": 6.572, "b": 4.778, "c": 4.812}, "sites": [["Hg", "2a", 0, 0.1724, 0], ["S", "2a", 0, 0.6745, 0.4944], ["O", "2a", 0, 0.3709, 0.432], ["O", "2a", 0, 0.7124, 0.7893], ["O", "4b", 0.1791, 0.8104, 0.3561]]}}, "values": {"volume_Å3_per_atom": 12.85, "density_g_per_cm3": 6.39, "formation_energy_eV_per_atom": -1.135, "cohesive_energy_eV_per_atom": 3.6, "band_gap_eV": 1.99, "least_direct_gap_eV": 2.44, "formation_energy_with_spin_orbit_eV_per_atom": -1.126, "band_gap_with_spin_orbit_eV": 1.93, "magnetic_order": "none"}, "measured": ["Measured at an unlisted temperature: a = 6.572 Å, b = 4.778 Å and c = 4.812 Å (Zeitschrift für Kristallographie 153, 121, 1980; COD 8103528). The relaxed volume is 2.0% larger. In the measured cell, the relaxed fractional coordinates put every atom within 0.03 Å of its measured place."], "notes_on_the_results": {"notes": ["Relaxed HgSO₄: space group Pmn2_1, 12 atoms in the primitive cell, 12.85 Å³ per atom, 6.39 g/cm³", "Neighbours: Hg has 7 O at 2.25 to 2.78 Å [1 more O at 2.90 Å]. S has 4 O (2 at 1.48 and 2 at 1.49 Å). O1 has 1 S at 1.48 Å and 1 Hg at 2.31 Å (S–O–Hg 124°). O2 has 1 S at 1.48 Å and 2 Hg at 2.43 and 2.78 Å. O3 has 1 S at 1.49 Å and 2 Hg at 2.25 and 2.72 Å.", "Formation energy: −1.135 eV per atom, from solid Hg (space group R-3m), orthorhombic S₈ (space group Fddd) and O₂ molecules.", "Magnetism: no moments survive from a start with parallel spins.", "Band gap (r²SCAN): 1.99 eV, indirect, from the zone-boundary point k = (0.5, 0, 0.5) to Γ. The least direct gap is 2.44 eV, at Γ. Here k is in the reciprocal axes of the conventional cell.", "Band gap in r²SCAN, with spin–orbit coupling: 1.93 eV, against 1.99 eV without it. With it the least direct gap is 2.42 eV.", "In r²SCAN the coupling raises the formation energy by 0.009 eV per atom, to −1.126."]}, "run_times": {"this_calculation": ["r²SCAN single point, 2 runs (12 atoms): 9 s (72 k-points, spin-polarised) and 11 s (36 k-points) on 4 vCPUs (Intel Xeon).", "r²SCAN relaxation, 3 runs (12 atoms): from 11 s (72 k-points, 3 steps) to 27 s (240 k-points, 2 steps) on 4 vCPUs, summing to 50 s.", "r²SCAN single point with band energies, 3 runs (12 atoms, 72 k-points): from 16 s (bands at 10 k-points) to 21 s (bands at 103 k-points) on 4 vCPUs, summing to 55 s.", "r²SCAN+SOC single point with band energies (12 atoms, 36 k-points, bands at 14 k-points): 25 s on 4 vCPUs (Intel Xeon Platinum 8488C).", "Together these used 10 vCPU-minutes."]}}